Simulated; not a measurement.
{"formula": "Mo2Cr3C2", "space_group": "C2/m", "property": "electric field gradients and quadrupole couplings", "method": {"name": "r²SCAN", "program": "dft", "known_error": "In our tests on 74 crystals, none a known magnet or with a U, 83 quadrupole couplings lay typically 10% from the measured ones, but small ones can be far off, and in four salts with nearly degenerate d orbitals Fe's Mössbauer splittings were mostly 1.6 to 3 times too large."}, "notes": ["The gradients are for atoms at rest. Vzz is the tensor's principal value of largest size. A coupling is the size of eQVzz/h, for the isotope's tabulated quadrupole moment Q (Stone, IAEA, INDC(NDS)-0833, 2021). A site's number counts its element's sites in the structure's order.", "The gradients are those of the magnetic state, whose order, uneven filling of the orbitals or slight distortion can give a site a gradient or an asymmetry that the structure's symmetry forbids. Where it makes a site's atoms differ, the largest is given. An NQR line leaves out the hyperfine field of that order, which would split it.", "The remaining notes are on the crystal's structure and ground state.", "r²SCAN puts the magnetic metals Cr, Fe and Co too low in energy beside many of their compounds, so one that has been made can seem unstable, most of all where that element is among its competing phases."], "caution": "Some of these results are doubtful; see the notes after them.", "structure": {"cell": {"a": 8.468, "b": 2.852, "c": 6.698, "beta": 114.85}, "sites": [["Mo", "4i", 0.3375, 0, 0.2093], ["Cr", "2a", 0, 0, 0], ["Cr", "4i", 0.125, 0, 0.4391], ["C", "4i", 0.3591, 0, 0.7624]], "relaxed_in": "r²SCAN", "starting_structure": "a calculated one from the Alexandria database"}, "values": {"sites": {"Mo": {"Vzz_1e21_V_per_m2": -6.5, "asymmetry": 0.73, "isotope": "95Mo", "quadrupole_coupling_size_MHz": 3.46, "highest_NQR_line_MHz": 0.956}, "Cr1": {"Vzz_1e21_V_per_m2": -2.27, "asymmetry": 0.43, "Vzz_axis": "at 64° to its shortest bond (to C)", "isotope": "53Cr", "quadrupole_coupling_size_MHz": 8.24, "highest_NQR_line_MHz": 4.25}, "Cr2": {"Vzz_1e21_V_per_m2": -2.14, "asymmetry": 0.18, "Vzz_axis": "at 59° to its shortest bond (to C)", "isotope": "53Cr", "quadrupole_coupling_size_MHz": 7.75, "highest_NQR_line_MHz": 3.9}, "C": {"Vzz_1e21_V_per_m2": 0.75, "asymmetry": 0.85}}}, "ground_state": {"method": "r²SCAN", "program": "dft", "energy_above_hull_meV_per_atom": 139, "magnetic_order": "ferromagnetic", "kind_of_order_is_decided_in_this_method": false}, "notes_on_the_results": {"notes": ["By Löwdin's projections, Cr1's d orbitals hold 5.12 electrons, and dxy + dx²−y² − (dxz + dyz)/2 − dz² is −0.12, with z along the axis of Vzz; Cr2's d orbitals hold 5.15 electrons, and dxy + dx²−y² − (dxz + dyz)/2 − dz² is −0.08, with z along the axis of Vzz. These counts move charge from anions to cations, so they compare only between sites with like neighbours, and to about 0.03 electron. A positive imbalance makes Vzz more positive, but uneven p orbitals, which aren't counted, often outweigh it.", "At Mo and C, a coarser mesh of k-points may change the gradient by up to a quarter, or by 0.04 × 10²¹ V/m² where it is small.", "Where the asymmetry is near 1, Vzz's sign and axis say little.", "The remaining notes are on the crystal's structure and ground state.", "The magnetic order is undecided, since the lowest states are too close to rank with confidence. DFT often gives a metal weak moments that the real one lacks, so this one's may not be real."]}, "run_times": {"this_property": ["r²SCAN single point with electric field gradients, 2 runs (7 atoms, spin-polarised): 99 s (2,904 k-points) and 3.6 min (5,880 k-points) on 16 vCPUs (AMD EPYC).", "r²SCAN single point (7 atoms, 1,152 k-points, spin-polarised): 45 s on 16 vCPUs (AMD EPYC).", "Together these used 96 vCPU-minutes."]}}